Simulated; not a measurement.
{"material": "amorphous SiO₂/largely crystalline HfO₂ with an oxide layer of 75% Mo and 25% Tc", "family": "dipole layers between amorphous silica and largely crystalline hafnia", "design": {"dopant": "Tc", "codopant": "Mo", "share": 75}, "added_cations_1e14_per_cm2": {"Mo": 5.44, "Tc": 1.81}, "method": "Learned potentials made this structure. NEP89 quenched the two films, and PET-MAD relaxed them, and then, with every mass set to 25 u, melted the middle of the stack at 5000 K, held it at 3200 K for 4.5 ps, cooled it to 1400 K in 9 ps and then to 100 K, and relaxed it. r²SCAN at 500 eV (PAW, Γ point, dipole correction) then relaxed it for up to 12 steps, towards 0.12 eV/Å. Atoms tagged 0 stayed where the potentials put them, and those tagged 2 moved as one body. The undoped stacks' and crystalline oxides' values were calculated beforehand in the DFT code, with the same PAW files. A threshold shift is the vacuum step of a blank, which is the same stack with a layer of HfO₂, less this stack's. In trials with Tc alone, no chain of bonds joined the silica to the hafnia in 8 of 11 cells. The shift of such a cell is that of two separate faces with the oxide between them, and not of a bonded gate stack.", "check_against_measurements": "This method missed its check: for six elements, differences between mean shifts were 0.32 V off, where 0.25 was allowed and predicting no change gives 0.44. That supports a large change's direction, and not its size. The other quantities are unchecked. No measured shift was compared for Mo. No measured shift was compared for Tc.", "limits": "There is no silicon channel, gate metal or fixed charge, and the layer was put at the interface by hand. The potentials have no explicit long-range electrostatics. PET-MAD's energies favour large dipoles more than r²SCAN's do, so it probably exaggerates differences between layers. The slab's free faces can set its gap. The melt's height is fixed by an assumed volume for each oxide, which the added thickness mostly repeats.", "note": "This is one small glass. Its step scatters from glass to glass by 0.6 to 1.2 V, depending on the layer, so only the mean of many is a prediction. A state's shares are as the DFT code divides it among the atoms, and another division would give other shares.", "zero_of_the_shifts": "The blank only adds HfO₂ to HfO₂, which should shift nothing, yet its vacuum step lies 0.26 ± 0.05 V from that of the stack with no layer, for an unknown cause. So the zero of these shifts is unsure by about that much, and those from the blank were mostly more negative than the measured ones.", "r2SCAN": {"vacuum_step_hafnia_less_silica_eV": -0.09, "slab_gap_eV": 1.196, "highest_filled_state_shares": {"O": 0.96, "Si": 0.0, "Hf": 0.04, "Tc": 0.0, "Mo": 0.0}, "lowest_empty_state_shares": {"O": 0.48, "Si": 0.0, "Hf": 0.01, "Tc": 0.47, "Mo": 0.03}, "threshold_shift_V": -1.429, "largest_force_left_eV_per_angstrom": 0.074, "dopants": {"Mo": {"effective_coordination_number": 4.03, "oxygen_bond_angstrom": 1.794, "share_of_its_oxygens_on_Si": 0.08, "share_of_its_oxygens_on_Hf": 0.62}, "Tc": {"effective_coordination_number": 3.64, "oxygen_bond_angstrom": 1.718, "share_of_its_oxygens_on_Si": 0.0, "share_of_its_oxygens_on_Hf": 0.14}}, "Si_O_Si_bridges": 47, "oxygens_on_one_Si": 2, "O_O_bonds": 0}, "structure_from_the_learned_potentials": {"cell_angstrom": [10.5, 10.5, 31.0], "elements": "O Si O Si O O O Si O O Si Si O O Si Si O Si O Si O O O O O O Si O O Si Si O Si O O O O O O O O O Si O Si Si Si Si O O O O O O O O Si Si O O O O Si Si O O Si O O O O Si O O Hf O Hf O O O O O O O Hf Hf O Hf O O O O O O O O O O O Hf O Hf O O O Hf Hf O Hf O Hf O O O O Hf O O O O O Hf Hf Hf O Hf O Hf O O O O O Hf Hf O Hf Hf Hf O Hf O Hf O O O O Tc O O O O Tc O O O Mo O Mo O O O Mo O Mo O O Mo O O O O O O O Mo O", "tags": "100110101110011100010110001110011100100000011001011110001000101100111110121121111111111222122111222222212111222122212121222111112221211222211122111111111111111111111111111111111", "positions_angstrom": [[5.921, 1.22, 12.051], [8.084, 5.656, 6.474], [2.458, 1.23, 7.67], [1.765, 0.904, 11.961], [4.06, 6.088, 9.788], [4.621, 7.228, 5.379], [2.453, 3.168, 9.702], [8.967, 0.831, 7.058], [4.131, 7.222, 12.1], [5.87, 7.986, 10.258], [2.892, 3.498, 11.22], [7.81, 8.662, 6.676], [7.625, 8.585, 8.309], [8.551, 6.675, 10.6], [3.147, 6.409, 11.098], [6.577, 9.156, 9.398], [8.011, 5.58, 8.103], [2.859, 3.557, 5.641], [8.404, 7.239, 6.147], [8.283, 6.333, 12.172], [5.014, 1.647, 7.117], [8.869, 4.837, 12.471], [9.336, 2.201, 11.593], [6.356, 9.006, 6.044], [0.539, 3.223, 7.839], [4.599, 8.04, 7.843], [5.828, 2.534, 11.099], [9.269, 4.268, 9.966], [6.691, 6.556, 12.389], [5.016, 5.669, 5.793], [3.93, 6.607, 8.269], [7.263, 10.114, 10.51], [1.24, 7.393, 9.096], [2.58, 5.013, 11.673], [9.648, 1.973, 6.11], [4.716, 5.544, 7.371], [1.483, 0.612, 10.358], [10.43, 6.488, 8.827], [6.643, 5.344, 5.709], [5.637, 10.237, 8.632], [2.336, 6.854, 8.027], [2.965, 3.714, 7.253], [6.07, 1.26, 8.264], [7.07, 3.509, 11.35], [5.666, 7.697, 11.854], [10.417, 3.417, 6.32], [4.815, 8.59, 6.313], [9.527, 0.63, 12.017], [9.85, 0.458, 8.353], [9.748, 10.104, 10.771], [8.225, 0.151, 12.851], [2.06, 2.482, 12.149], [1.846, 7.249, 10.609], [3.967, 4.629, 5.046], [7.546, 1.38, 7.617], [0.984, 8.976, 8.918], [6.835, 10.388, 12.044], [3.644, 0.997, 6.528], [3.87, 9.921, 6.098], [9.304, 4.615, 6.089], [4.467, 3.286, 11.443], [1.226, 3.705, 5.338], [9.064, 5.765, 9.339], [8.674, 3.652, 11.348], [8.76, 9.914, 6.271], [3.258, 1.998, 5.282], [0.277, 10.301, 9.532], [6.04, 9.102, 12.59], [5.87, 2.203, 9.529], [1.995, 9.691, 15.255], [4.832, 5.173, 21.758], [2.073, 2.758, 8.205], [8.279, 5.181, 22.218], [3.133, 9.097, 24.132], [8.186, 3.776, 20.706], [9.988, 10.201, 20.917], [1.38, 7.983, 24.417], [1.363, 2.451, 22.271], [1.524, 7.932, 22.258], [9.527, 5.255, 20.016], [8.411, 7.65, 18.638], [2.994, 5.127, 19.987], [6.322, 2.714, 20.545], [9.748, 6.208, 15.958], [3.15, 6.536, 21.734], [3.166, 1.281, 19.058], [3.602, 2.742, 20.39], [10.131, 0.07, 25.52], [8.38, 4.168, 25.946], [4.879, 4.167, 25.954], [5.946, 8.321, 17.356], [8.382, 1.362, 25.895], [1.383, 9.422, 25.944], [6.552, 7.838, 20.226], [10.193, 8.914, 15.643], [8.304, 7.781, 22.193], [10.13, 9.098, 24.131], [8.379, 9.42, 25.946], [4.88, 6.61, 25.897], [3.132, 5.317, 25.522], [10.128, 1.32, 23.936], [3.133, 0.067, 25.523], [1.378, 6.611, 25.889], [8.527, 2.472, 22.259], [1.377, 1.363, 25.893], [9.978, 6.266, 21.818], [10.163, 1.428, 21.883], [5.821, 3.549, 18.008], [6.631, 0.068, 25.522], [3.133, 3.848, 24.131], [8.379, 2.732, 24.42], [3.064, 4.901, 17.171], [6.627, 3.848, 24.133], [3.132, 1.321, 23.94], [4.881, 9.418, 25.95], [9.409, 5.938, 18.084], [6.625, 6.571, 23.94], [10.149, 7.705, 20.412], [6.628, 9.099, 24.13], [1.291, 5.278, 21.827], [10.13, 6.57, 23.936], [8.379, 7.983, 24.42], [6.629, 5.316, 25.524], [1.73, 3.622, 20.66], [7.721, 10.206, 18.863], [1.284, 8.906, 20.477], [10.258, 2.872, 20.375], [4.974, 4.299, 19.931], [1.383, 4.169, 25.946], [3.132, 6.571, 23.939], [4.884, 1.361, 25.899], [10.35, 0.885, 16.971], [8.382, 6.609, 25.89], [10.057, 2.442, 18.305], [6.513, 6.496, 21.828], [10.132, 3.846, 24.131], [4.881, 7.98, 24.421], [1.382, 2.732, 24.419], [10.132, 5.317, 25.519], [7.331, 5.904, 17.362], [8.412, 8.831, 20.346], [8.296, 2.04, 19.298], [4.88, 2.73, 24.423], [6.629, 1.322, 23.939], [0.954, 6.173, 18.229], [7.103, 0.007, 21.279], [4.627, 1.078, 15.07], [5.572, 2.583, 16.574], [2.12, 1.807, 15.122], [1.566, 2.625, 18.75], [1.234, 7.001, 14.202], [2.178, 0.174, 20.294], [2.4, 3.323, 15.875], [5.126, 0.685, 19.143], [6.817, 5.228, 20.124], [3.746, 2.423, 17.065], [0.942, 9.976, 16.85], [0.424, 0.559, 12.831], [3.529, 10.345, 14.457], [2.45, 0.171, 17.47], [5.897, 3.584, 15.279], [4.812, 7.636, 22.296], [6.456, 7.086, 18.362], [3.004, 0.084, 12.643], [2.761, 6.331, 18.19], [0.819, 3.762, 16.294], [2.997, 7.686, 17.205], [10.181, 7.365, 14.72], [6.74, 1.388, 16.706], [4.43, 8.951, 14.556], [9.194, 3.999, 17.706], [0.627, 9.028, 18.29], [9.057, 7.33, 13.219], [4.844, 6.147, 18.743], [2.739, 7.609, 19.972], [6.793, 0.908, 19.824], [2.945, 4.257, 14.608]]}, "structure_after_r2SCAN": {"cell_angstrom": [10.5, 10.5, 31.0], "elements": "O Si O Si O O O Si O O Si Si O O Si Si O Si O Si O O O O O O Si O O Si Si O Si O O O O O O O O O Si O Si Si Si Si O O O O O O O O Si Si O O O O Si Si O O Si O O O O Si O O Hf O Hf O O O O O O O Hf Hf O Hf O O O O O O O O O O O Hf O Hf O O O Hf Hf O Hf O Hf O O O O Hf O O O O O Hf Hf Hf O Hf O Hf O O O O O Hf Hf O Hf Hf Hf O Hf O Hf O O O O Tc O O O O Tc O O O Mo O Mo O O O Mo O Mo O O Mo O O O O O O O Mo O", "tags": "100110101110011100010110001110011100100000011001011110001000101100111110121121111111111222122111222222212111222122212121222111112221211222211122111111111111111111111111111111111", "positions_angstrom": [[5.893, 1.217, 12.049], [8.084, 5.656, 6.474], [2.458, 1.23, 7.67], [1.734, 0.871, 11.971], [4.047, 6.069, 9.78], [4.621, 7.228, 5.379], [2.443, 3.146, 9.705], [8.967, 0.831, 7.058], [4.097, 7.211, 12.081], [5.844, 7.992, 10.254], [2.883, 3.475, 11.225], [7.81, 8.662, 6.676], [7.625, 8.585, 8.309], [8.516, 6.663, 10.573], [3.126, 6.383, 11.086], [6.568, 9.153, 9.399], [8.011, 5.58, 8.103], [2.859, 3.557, 5.641], [8.404, 7.239, 6.147], [8.23, 6.312, 12.136], [5.014, 1.647, 7.117], [8.838, 4.829, 12.451], [9.316, 2.188, 11.561], [6.356, 9.006, 6.044], [0.539, 3.223, 7.839], [4.599, 8.04, 7.843], [5.813, 2.53, 11.096], [9.274, 4.263, 9.955], [6.64, 6.532, 12.353], [5.016, 5.669, 5.793], [3.93, 6.607, 8.269], [7.245, 10.097, 10.527], [1.239, 7.394, 9.092], [2.551, 4.99, 11.659], [9.648, 1.973, 6.11], [4.716, 5.544, 7.371], [1.456, 0.602, 10.36], [10.43, 6.488, 8.827], [6.643, 5.344, 5.709], [5.637, 10.237, 8.632], [2.336, 6.854, 8.027], [2.965, 3.714, 7.253], [6.07, 1.26, 8.264], [7.061, 3.502, 11.326], [5.626, 7.696, 11.849], [10.417, 3.417, 6.32], [4.815, 8.59, 6.313], [9.492, 0.62, 12.003], [9.85, 0.458, 8.353], [9.724, 10.082, 10.765], [8.194, 0.149, 12.846], [2.085, 2.436, 12.153], [1.832, 7.232, 10.602], [3.967, 4.629, 5.046], [7.546, 1.38, 7.617], [0.984, 8.976, 8.918], [6.798, 10.38, 12.056], [3.644, 0.997, 6.528], [3.87, 9.921, 6.098], [9.304, 4.615, 6.089], [4.463, 3.3, 11.432], [1.226, 3.705, 5.338], [9.066, 5.759, 9.332], [8.662, 3.64, 11.329], [8.76, 9.914, 6.271], [3.258, 1.998, 5.282], [0.262, 10.291, 9.535], [5.988, 9.098, 12.605], [5.853, 2.194, 9.528], [1.73, 9.607, 15.263], [4.335, 5.09, 21.732], [2.073, 2.758, 8.205], [7.781, 5.096, 22.201], [2.616, 9.01, 24.111], [7.685, 3.698, 20.691], [9.51, 10.125, 20.884], [0.864, 7.895, 24.397], [0.852, 2.356, 22.248], [1.025, 7.843, 22.239], [9.018, 5.187, 19.997], [7.927, 7.585, 18.609], [2.497, 5.03, 19.972], [5.842, 2.647, 20.473], [9.32, 6.171, 15.948], [2.646, 6.441, 21.729], [2.702, 1.189, 19.105], [3.122, 2.663, 20.405], [9.614, -0.018, 25.5], [7.863, 4.08, 25.926], [4.362, 4.079, 25.933], [5.454, 8.208, 17.329], [7.866, 1.274, 25.874], [0.866, 9.334, 25.923], [6.06, 7.773, 20.18], [9.895, 8.877, 15.604], [7.796, 7.702, 22.155], [9.613, 9.01, 24.11], [7.863, 9.332, 25.925], [4.364, 6.522, 25.876], [2.615, 5.23, 25.502], [9.611, 1.232, 23.915], [2.616, -0.021, 25.502], [0.861, 6.524, 25.868], [8.019, 2.385, 22.223], [0.86, 1.275, 25.872], [9.469, 6.19, 21.81], [9.651, 1.35, 21.869], [5.38, 3.521, 17.926], [6.114, -0.02, 25.502], [2.616, 3.76, 24.111], [7.862, 2.644, 24.4], [2.574, 4.782, 17.176], [6.11, 3.761, 24.112], [2.616, 1.233, 23.92], [4.364, 9.331, 25.929], [8.93, 5.865, 18.085], [6.109, 6.484, 23.92], [9.659, 7.627, 20.39], [6.112, 9.011, 24.11], [0.775, 5.191, 21.806], [9.614, 6.482, 23.915], [7.863, 7.895, 24.399], [6.112, 5.229, 25.504], [1.227, 3.53, 20.664], [7.281, 10.123, 18.813], [0.799, 8.81, 20.48], [9.762, 2.792, 20.344], [4.485, 4.222, 19.92], [0.867, 4.082, 25.925], [2.615, 6.483, 23.918], [4.367, 1.274, 25.878], [9.984, 0.8, 16.943], [7.865, 6.521, 25.869], [9.604, 2.358, 18.271], [6.011, 6.437, 21.81], [9.615, 3.758, 24.11], [4.364, 7.893, 24.401], [0.866, 2.644, 24.398], [9.615, 5.23, 25.499], [6.871, 5.804, 17.369], [7.93, 8.764, 20.313], [7.821, 1.978, 19.236], [4.363, 2.643, 24.402], [6.112, 1.235, 23.918], [0.48, 6.096, 18.229], [6.618, -0.056, 21.218], [4.324, 0.752, 15.271], [5.147, 2.435, 16.591], [1.907, 1.784, 14.975], [1.103, 2.5, 18.766], [1.032, 6.878, 14.436], [1.742, 0.056, 20.317], [2.007, 3.269, 15.815], [4.675, 0.665, 19.037], [6.313, 5.167, 20.11], [3.306, 2.346, 17.044], [0.576, 9.9, 16.859], [0.378, 0.562, 12.825], [3.292, 10.08, 14.476], [2.079, 0.078, 17.473], [5.408, 3.32, 15.201], [4.299, 7.55, 22.254], [5.973, 6.99, 18.35], [2.916, -0.026, 12.641], [2.283, 6.232, 18.193], [0.391, 3.516, 16.264], [2.523, 7.58, 17.196], [9.94, 7.29, 14.762], [6.39, 1.322, 16.784], [4.148, 8.648, 14.491], [8.806, 3.933, 17.65], [0.199, 8.971, 18.287], [8.992, 7.33, 13.152], [4.343, 6.07, 18.727], [2.231, 7.498, 19.948], [6.342, 0.832, 19.747], [2.429, 4.325, 14.595]]}, "run_times": ["melt and quench of 2 cells with the learned potential PET-MAD, 64 runs (177 atoms): 2,484 to 8,202 s each on 4 vCPUs (AMD EPYC, Intel Xeon).", "r²SCAN relaxation, 128 runs (177 atoms): 149 to 1,150 s each on 16 vCPUs (AMD EPYC, Intel Xeon).", "HSE06 single point, 4 runs (177 atoms): 838 to 1,922 s each on 16 vCPUs (AMD EPYC, Intel Xeon)."]}